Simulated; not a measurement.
{"reaction": "Ir(thd)(cod) + NH3 → Ir(NH2)(cod) + Hthd", "what": "Exchange of thd in (1,5-cyclooctadiene)(2,2,6,6-tetramethyl-3,5-heptanedionato)iridium with NH3, in the gas", "ligands": {"thd": "2,2,6,6-tetramethyl-3,5-heptanedionato", "cod": "1,5-cyclooctadiene", "NH2": "amido"}, "about": "Each species is calculated as one uncharged molecule in vacuum, in its lowest form found, whatever its form in a real solid, liquid or vapour. Molecules are chosen to fill series, and some have never been made.", "series": ["Exchange of X in Ir(cod)X with NH3, in the gas"], "method": {"program": "The DFT code, in Gaussian basis sets, with all electrons and scalar relativity (X2C).", "structures": "Shapes, conformers and spins were searched with the learned potential OrbMol-v2. The lowest few of each spin were then relaxed in PBE0-D3(BJ), which also gave the harmonic vibrations. That used x2c-TZVPPall on C and H, and the energies' basis on other atoms.", "energies": "Single points on those structures, each with a search for lower electronic states, in x2c-TZVPPall (quadruple zeta from K on) with added diffuse functions, and with no counterpoise correction. Open shells are unrestricted, and so is a singlet where that lowers it. Each species has the spin that is lowest in ωB97M-V, which is the main method. ωB97M(2) is a double hybrid. Its second-order term can fail badly for a partly filled d shell, above all in the first row.", "thermal_terms": "An ideal gas at 1 bar, of rigid rotors with PBE0-D3(BJ)'s unscaled harmonic vibrations. The entropy of modes under about 100 cm⁻¹ is damped by Grimme's formula. Only one conformer counts, so entropies and free energies of floppy molecules are rough. All the methods share these terms, and the spin–orbit shift.", "charges_and_bond_orders": "Intrinsic charges and spin populations come from the DFT code's own form of intrinsic atomic orbitals, and bond orders are Wiberg–Mayer indices in similar orbitals.", "spin_orbit_coupling": "Its shift is that of self-consistent two-component PBE0, in a triple-zeta basis with spin–orbit core potentials on heavy atoms. A light degenerate radical has its first-order lowering instead, and a free F, Cl or Br atom has its hydride's shift plus that lowering (an atom's from the DFT code's built-in PBE atom)."}, "check_against_measurements": "This reaction counts as unchecked, as the check had too few cases like it. On 30 measured exchange enthalpies (nearly all the mean, per ligand, of replacing all of a centre's halides, methyls or hydrides with HF or water), ωB97M-V is off by a mean of 5 kJ/mol (11%), and passes the marks that were set beforehand.", "check_of_the_search": "Of 139 random reactions that were searched again, with 2.5 times the effort and other random starts, 0 of 263 species and 2 of 32 saddles came out over 4 kJ/mol lower. The largest fall in a barrier was 41 kJ/mol (13%). The reaction enthalpies moved by a mean of 0.1 kJ/mol (0.04%). That leaves out 1 whose repeat hadn't ended.", "doubts": ["Some of these results are doubtful; see the notes after them."], "products_less_reactants": {"enthalpy_at_298_K_kJ_per_mol": {"ωB97M-V": 183.6, "PBE0-D3(BJ)": 170.9, "r²SCAN-D4": 177.8, "ωB97M(2)": 193.4}, "agreement": "The 4 values agree on its sign. They span 22 kJ/mol, or 12% of ωB97M-V's.", "its_parts_kJ_per_mol": {"ωB97M-V electronic energy": 190.1, "spin–orbit shift": -1.7, "PBE0-D3(BJ) zero-point energy": -1.1, "heating to 298 K": -3.6}, "PBE0-D3(BJ)_entropy_at_298_K_J_per_mol_K": 65, "ωB97M-V_Gibbs_energy_at_1_bar_kJ_per_mol": {"298 K": 164, "500 K": 150, "700 K": 135}, "D3(BJ)_dispersion's_part_of_PBE0's_value_kJ_per_mol": 16.3}, "barrier": {"path": "One step, in the reactant's spin, in which one molecule of the co-reactant binds to the centre, and passes a hydrogen to the leaving ligand's donor atom. No other mechanism was searched, and one may be faster. Any complex of the two reactants isn't calculated here. Where a Lewis acid meets a base such as NH3 or H2O, the barrier from their complex can be higher by 100 kJ/mol or more.", "no_result": "In 32 tries the learned potential OrbMol-v2 found no saddle point that joins these reactants and products. That doesn't show that there is none."}, "species": [{"species": "Ir(thd)(cod)", "name": "(1,5-cyclooctadiene)(2,2,6,6-tetramethyl-3,5-heptanedionato)iridium", "formula": "C19H31IrO2", "spin": "singlet", "spins_tried": ["singlet", "triplet"], "starts_relaxed": {"by the learned potential": 62, "by DFT, until clearly higher": 4}, "in_PBE0-D3(BJ)": {"bonds_to_the_centre": [{"ligand": "thd", "count": 1, "binds": "by 2 of its 2 possible donor atoms", "distances_Å": {"Ir–O": [2.031, 2.031]}, "sum_of_those_bonds'_orders": 0.74, "ligand's_intrinsic_charge_e": -0.47}, {"ligand": "cod", "count": 1, "binds": "by 4 of its 4 possible donor atoms", "distances_Å": {"Ir–C": [2.08, 2.08, 2.092, 2.093]}, "sum_of_those_bonds'_orders": 2.37, "ligand's_intrinsic_charge_e": -0.27}], "angles_degrees": {"O–Ir–O": [90], "O–Ir–cod": [135]}, "centre's_charge_e": {"intrinsic": 0.74, "Bader": 0.79}, "dipole_moment_D": 1.79, "highest_filled_level_eV": -5.59, "orbital_gap_eV": 4.32, "zero_point_energy_kJ_per_mol": 1225.9, "entropy_at_298_K_J_per_mol_K": 659, "strongest_harmonic_infrared_bands_[cm⁻¹,km/mol]": [[1460, 127], [1574, 493], [1618, 536], [3048, 150], [3122, 230]], "atoms_Å": "Ir 0.000 0.000 0.000; C -3.794 -1.285 -2.506; C -3.988 -0.013 -1.674; C -3.775 1.216 -2.563; C -5.405 0.010 -1.118; C -2.903 0.004 -0.600; O -1.724 -0.022 -1.073; C -3.232 0.046 0.756; C -2.335 0.071 1.824; C -2.830 0.111 3.268; C -4.347 0.123 3.398; C -2.259 1.376 3.917; C -2.273 -1.124 3.981; O -1.068 0.063 1.726; H -2.791 -1.319 -2.930; H -4.520 -1.307 -3.321; H -3.941 -2.178 -1.895; H -4.501 1.212 -3.379; H -3.908 2.139 -1.994; H -2.772 1.215 -2.989; H -5.610 -0.860 -0.491; H -5.599 0.913 -0.534; H -6.115 -0.006 -1.946; H -4.279 0.060 1.000; H -4.790 0.999 2.921; H -4.616 0.152 4.456; H -4.800 -0.773 2.967; H -2.548 1.413 4.970; H -2.642 2.274 3.427; H -1.172 1.386 3.852; H -2.665 -2.043 3.538; H -2.562 -1.105 5.034; H -1.186 -1.149 3.918; C 2.725 1.342 0.033; C 2.083 1.679 -1.315; C 0.992 0.706 -1.686; C 1.112 -0.702 -1.628; C 2.391 -1.414 -1.230; C 2.405 -1.743 0.266; C 1.618 -0.743 1.075; C 1.736 0.662 0.962; H 3.599 0.703 -0.103; H 3.093 2.256 0.503; H 2.841 1.737 -2.107; H 1.628 2.671 -1.256; H 0.255 1.103 -2.381; H 0.450 -1.269 -2.279; H 2.489 -2.335 -1.808; H 3.252 -0.799 -1.499; H 3.434 -1.825 0.639; H 1.945 -2.722 0.420; H 1.255 -1.125 2.028; H 1.448 1.242 1.836"}}, {"species": "NH3", "name": "ammonia", "formula": "H3N", "smiles": "N", "spin": "singlet"}, {"species": "Ir(NH2)(cod)", "name": "amido(1,5-cyclooctadiene)iridium", "formula": "C8H14IrN", "spin": "singlet", "spins_tried": ["singlet", "triplet"], "starts_relaxed": {"by the learned potential": 54, "by DFT, until clearly higher": 3}, "in_PBE0-D3(BJ)": {"bonds_to_the_centre": [{"ligand": "NH2", "count": 1, "distances_Å": {"Ir–N": 1.942}, "bond_order": 0.75, "relaxed_force_constant_N_per_m": 322, "ligand's_intrinsic_charge_e": -0.43}, {"ligand": "cod", "count": 1, "binds": "by 4 of its 4 possible donor atoms", "distances_Å": {"Ir–C": [2.025, 2.054, 2.112, 2.118]}, "sum_of_those_bonds'_orders": 2.54, "ligand's_intrinsic_charge_e": -0.28}], "angles_degrees": {"N–Ir–cod": [147]}, "centre's_charge_e": {"intrinsic": 0.71, "Bader": 0.63}, "dipole_moment_D": 0.82, "highest_filled_level_eV": -5.69, "orbital_gap_eV": 4.22, "zero_point_energy_kJ_per_mol": 546.7, "entropy_at_298_K_J_per_mol_K": 417, "strongest_harmonic_infrared_bands_[cm⁻¹,km/mol]": [[637, 81], [3020, 89], [3063, 76], [3099, 68], [3126, 65]], "atoms_Å": "Ir 0.000 0.000 0.000; N -0.711 -1.669 0.693; H -0.230 -2.559 0.716; H -1.339 -1.631 1.488; C 2.231 -0.423 -1.859; C 1.655 0.913 -2.353; C 0.356 1.273 -1.654; C 0.330 2.035 -0.462; C 1.542 2.634 0.211; C 2.596 1.566 0.489; C 1.939 0.205 0.648; C 1.834 -0.738 -0.440; H 3.324 -0.436 -1.959; H 1.857 -1.233 -2.489; H 1.485 0.855 -3.429; H 2.380 1.718 -2.207; H -0.519 1.322 -2.298; H -0.600 2.573 -0.269; H 1.212 3.066 1.159; H 1.960 3.462 -0.375; H 3.333 1.523 -0.316; H 3.154 1.811 1.394; H 2.043 -0.231 1.640; H 1.917 -1.795 -0.184"}}, {"species": "Hthd", "name": "2,2,6,6-tetramethyl-3,5-heptanedione (enol)", "formula": "C11H20O2", "smiles": "CC(C)(C)C(=O)/C=C(\\O)C(C)(C)C", "spin": "singlet"}], "notes_on_the_results": {"doubts": ["By the learned potential, Ir(NH2)(cod) has a rearranged form, with 1 C–H bond broken, that is about 12 kJ/mol lower. The values are for the intact form."]}, "run_times": ["search over shapes, conformers and spins, with the learned potential OrbMol-v2, 4 runs (4 to 53 atoms): 11 to 1,258 s each on 4 vCPUs (AMD EPYC).", "PBE0-D3(BJ) relaxations and vibrations, in the DFT code (53 atoms): 1,210 s on 32 vCPUs (AMD EPYC).", "single points in four functionals, with PBE0's charges and bond orders, in the DFT code (53 atoms): 616 s on 32 vCPUs (AMD EPYC).", "PBE0-D3(BJ) relaxations and vibrations, in the DFT code (4 atoms): 7 s on 4 vCPUs (AMD EPYC).", "single points in four functionals, with PBE0's charges and bond orders, in the DFT code (4 atoms): 15 s on 4 vCPUs (AMD EPYC).", "PBE0-D3(BJ) relaxations and vibrations, in the DFT code, 2 runs (24 to 33 atoms): 122 to 476 s each on 16 vCPUs (AMD EPYC).", "single points in four functionals, with PBE0's charges and bond orders, in the DFT code, 2 runs (24 to 33 atoms): 116 to 448 s each on 16 vCPUs (AMD EPYC).", "PBE0 single points without and with spin–orbit coupling, in the DFT code (53 atoms): 111 s on 16 vCPUs (AMD EPYC).", "PBE0 single points without and with spin–orbit coupling, in the DFT code (4 atoms): 3 s on 4 vCPUs (AMD EPYC).", "PBE0 single points without and with spin–orbit coupling, in the DFT code, 2 runs (24 to 33 atoms): 25 to 37 s each on 8 vCPUs (AMD EPYC).", "search for the saddle point, with the learned potential OrbMol-v2 (57 atoms): 1,997 s on 4 vCPUs (Intel Xeon)."]}